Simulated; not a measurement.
{"formula": "Ag2Mn2GeS6", "space_group": "C2/m", "property": "electronic permittivity and Born charges", "method": {"name": "HSE06 perturbation theory, with the ions held, on the structure from r²SCAN, in its magnetic order and averaged over that order's domains", "program": "dft", "known_error": "In our tests of HSE06 on 15 magnetic insulators, beside four in which it gave no value or didn't finish, the electronic permittivity was typically 6% from the measured one, and no crystal's mean error was much over 10%, except in two compounds of Eu, whose values were 20 and 51% too high."}, "notes": ["The indices and the reflectance, at normal incidence, hold well below the gap and above the vibrations, and the polarisability is by Clausius and Mossotti's relation. A single permittivity is a mean over directions, and the single index and the reflectance follow from the mean electronic permittivity. The principal indices are listed lowest first, and the birefringence is their spread.", "Tensors have x along a and y in the plane of a and b, and a Born tensor is that of the atom at its site's listed position, with a row for each direction of the field. An element's sites are numbered in the structure's order.", "The structure's stability wasn't tested in HSE06.", "The remaining notes are on the crystal's structure and ground state.", "r²SCAN can choose the wrong magnetic order, or give one to a crystal that really has none."], "caution": "Some of these results are doubtful; see the notes after them.", "structure": {"cell": {"a": 6.373, "b": 10.261, "c": 6.699, "beta": 101.33}, "sites": [["Ag", "4g", 0, 0.1573, 0], ["Mn", "4h", 0, 0.3362, 0.5], ["Ge", "2c", 0, 0, 0.5], ["S", "4i", 0.7068, 0, 0.6958], ["S", "8j", -0.184, 0.1676, 0.2897]], "relaxed_in": "r²SCAN", "starting_structure": "a calculated one from the Alexandria database"}, "values": {"electronic_permittivity": 10.4, "refractive_index": 3.23, "principal_refractive_indices": [2.791, 3.252, 3.586], "birefringence": 0.796, "reflectance_below_the_gap": 0.277, "electronic_polarisability_Å3_per_formula_unit": 38.9, "electronic_permittivity_tensor": [[9.97, 0, 1.15], [0, 12.9, 0], [1.15, 0, 8.39]], "born_charges_e": [{"site": "Ag", "mean": 1.11, "tensor": [[1.06, 0, -0.01], [0, 0.81, 0], [0.32, 0, 1.48]]}, {"site": "Mn", "mean": 2.31, "tensor": [[2.71, 0, -0.79], [0, 3.35, 0], [-0.07, 0, 0.87]]}, {"site": "Ge", "mean": 4.21, "tensor": [[4.83, 0, -1.39], [0, 5.72, 0], [0.46, 0, 2.09]]}, {"site": "S1", "mean": -1.52, "tensor": [[-2.11, 0, 0.44], [0, -1.67, 0], [-0.02, 0, -0.79]]}, {"site": "S2", "mean": -2.0, "tensor": [[-2.03, 0.09, 0.53], [-0.31, -2.67, -0.71], [-0.23, -0.02, -1.3]]}]}, "ground_state": {"method": "r²SCAN", "program": "dft", "energy_above_hull_meV_per_atom": 61, "magnetic_order": "antiferromagnetic"}, "notes_on_the_results": {"notes": ["Those differ slightly, which adds to the error of any difference between the runs, and can by itself fail a check.", "The field's first k-mesh was too coarse, so HSE06's response is from a finer one.", "Where the gap without exact exchange is narrow or closed, as it is here, HSE06's electronic permittivity can be far off.", "The remaining notes are on the crystal's structure and ground state.", "The crystal's relaxation moved far from the starting structure.", "Without a U, the gap in r²SCAN of a compound with moments on an open d shell can be several times too narrow."]}, "run_times": {"this_property": ["HSE06 single point (22 atoms, 24 k-points, spin-polarised): 2.5 min on 16 vCPUs (Intel Xeon).", "HSE06 DFPT permittivity and Born charges with their ground state (22 atoms, 24 k-points, spin-polarised): 95 min on 32 vCPUs (Intel Xeon).", "PBEsol+U single point, 4 runs (22 atoms, spin-polarised): from 10 s (12 k-points, light settings) to 26 s (24 k-points) on 4 vCPUs, summing to 71 s.", "PBEsol+U single point (22 atoms, 100 k-points, spin-polarised): 21 s on 16 vCPUs (Intel Xeon).", "PBEsol+U search for the lowest filling of the orbitals, 2 runs (22 atoms, 8 k-points, spin-polarised, light settings): 20 to 24 s each on 4 vCPUs.", "PBEsol+U single point with band energies, 3 runs (22 atoms, 100 k-points, spin-polarised): from 46 s (bands at 45 k-points) to 89 s (bands at 216 k-points) on 16 vCPUs (Intel Xeon), summing to 3.0 min.", "HSE06 DFPT permittivity and Born charges with their ground state (22 atoms, 90 k-points, further k-points of its own for the field's response, spin-polarised): 2.0 h on 32 vCPUs (Intel Xeon).", "Together these used 115 vCPU-hours."]}}